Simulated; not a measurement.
{"material": "amorphous Si₇₄B₁₈Li₈ oxide", "family": "silicate glasses and oxynitrides", "design": {"base": "Si", "second": "Li", "second_percent": 8, "third": "B", "third_percent": 18, "fourth": null, "fourth_percent": 0, "nitrogen": 0}, "nominal_atomic_percent": {"B": 6.45, "Li": 2.87, "O": 64.16, "Si": 26.52}, "method": "One cell of this glass, which learned potentials quenched from the melt and DFT then relaxed. One cell's values scatter about the glass's. Springs kept the hot anions from pairing. So fast a quench leaves more disorder than a real glass has, and the composition may really crystallise or unmix. VASP then calculated the cells in r²SCAN+rVV10 at one k-point, without spin. A cell counts as relaxed if no force is over 0.15 eV/Å. A learned potential proposes how the ions follow a strain or a field, and directions in which it slides are pinned. That can leave one cell's modulus a fifth too high. The moduli are Voigt's averages, an upper bound. Neighbours are counted within 1.32 times the cation's usual distance to its three nearest anions, and their means are over the cations. The mean bond length averages each kind of bond's median. The formation energy is from the elements' crystals and molecules, whose runs had their own cutoff and k-meshes, with no correction. The electrons' responses are plain r²SCAN's. The spectrum is of independent electrons on a finer mesh, with the empty bands raised by HSE06's shift. Tauc's line is fitted where α is 30,000 to 200,000 per cm, and no gap is given where it ends well below the cells' lowest transitions. The index is at 633 nm, from ε∞ in a finite field, with that spectrum's dispersion.", "check_against_measurements": {"summary": "Against measurements on dense films and bulk glasses of oxides and oxynitrides, this method's mean error, and its root-mean-square error in a change, were: density 1% low and 5% (45 cases); Young's modulus 18% low and 21% (29 cases); index 1% high and 3% (34 cases); dielectric constant κ 3% low and 37% (76 cases); Tauc gap 13% low and 23% (31 cases, and 1 with no value). Over amorphous materials of all sorts, they were 1% high and 2% for 50 bond lengths, and 1% high and 13% for 53 coordination numbers. No formation energy or thermal conductivity was compared.", "properties": {"density": {"bar": "met", "least_change_taken_as_resolved": "12%"}, "Young's modulus": {"bar": "missed, with an error in a change of 21% (23% among films), against a bar of 11% and 64% for predicting no change", "least_change_taken_as_resolved": "26%"}, "refractive index": {"bar": "missed, with an error in a change of 4.1% among films, against a bar of 3.5% and 19% for predicting no change", "least_change_taken_as_resolved": "7%"}, "dielectric constant κ": {"bar": "missed, with an error in a change of 37% (45% among films), against a bar of 15% and 90% for predicting no change", "least_change_taken_as_resolved": "45%"}, "Tauc gap": {"bar": "missed, with an error in a change of 23%, against a bar of 9% and 39% for predicting no change", "least_change_taken_as_resolved": "26%"}, "mean bond length": {"bar": "missed, with an error in a change of 2.7% among films, against a bar of 2% and 22% for predicting no change", "least_change_taken_as_resolved": "4%"}, "mean coordination number": {"bar": "missed, with an error in a change of 13% (15% among films), against a bar of 10% and 69% for predicting no change", "least_change_taken_as_resolved": "17%"}}}, "atoms_in_the_cell": {"B": 6, "Li": 4, "O": 63, "Si": 26}, "density_g_per_cm3": 2.364, "youngs_modulus_gpa": 77.478, "mean_coordination": 3.917, "mean_bond_length_angstrom": 1.643, "formation_energy_ev_per_atom": -2.868, "static_dielectric_constant": 4.447, "refractive_index": 1.508, "tauc_gap_ev": 7.84, "bulk_modulus_gpa": 43.919, "shear_modulus_gpa": 32.122, "electronic_dielectric_constant": 2.249, "hse06_gap_between_levels_at_gamma_ev": 5.304, "failures": [], "structure_from_the_learned_potential": {"cubic_cell_side_angstrom": 10.877, "positions_angstrom": {"B": [[7.322, 6.574, 3.511], [9.262, 10.795, 10.171], [7.599, 7.953, 1.505], [1.007, 2.498, 8.973], [2.006, 3.322, 2.514], [9.387, 5.629, 9.721]], "Li": [[9.992, 8.823, 0.135], [7.9, 3.919, 0.74], [0.932, 0.291, 9.983], [0.381, 5.004, 8.621]], "O": [[9.464, 5.63, 8.438], [3.158, 4.027, 2.747], [8.741, 1.137, 9.771], [2.099, 2.057, 1.976], [3.517, 8.999, 4.478], [10.246, 7.132, 6.127], [1.19, 2.287, 10.406], [3.819, 2.763, 0.152], [5.36, 1.694, 4.126], [9.321, 1.013, 7.208], [6.807, 7.843, 8.825], [10.473, 2.866, 8.673], [4.588, 8.727, 2.163], [6.916, 7.107, 2.337], [2.531, 9.244, 9.193], [10.745, 9.755, 6.283], [8.83, 7.617, 1.054], [4.47, 6.87, 8.574], [7.646, 2.88, 8.25], [8.176, 5.235, 6.02], [2.611, 10.57, 6.414], [5.821, 3.849, 5.837], [3.84, 6.546, 3.273], [7.678, 2.241, 5.174], [9.222, 4.803, 2.063], [2.005, 8.261, 2.482], [1.921, 6.653, 8.75], [6.294, 3.429, 10.42], [7.608, 1.068, 2.838], [5.954, 6.509, 6.489], [4.938, 9.565, 6.623], [1.054, 8.087, 0.046], [0.079, 8.422, 8.475], [10.372, 10.616, 10.845], [4.823, 9.579, 10.615], [6.562, 5.228, 8.588], [4.756, 3.362, 8.34], [4.267, 0.282, 8.638], [1.4, 1.206, 8.301], [5.65, 1.305, 6.653], [8.597, 8.78, 7.288], [2.771, 0.338, 10.866], [4.834, 5.057, 1.119], [5.361, 0.291, 1.778], [1.916, 3.588, 8.558], [8.483, 6.981, 4.128], [8.582, 9.601, 9.804], [10.857, 6.66, 2.006], [0.829, 3.935, 2.702], [0.689, 1.314, 5.793], [6.494, 5.633, 4.061], [3.022, 2.386, 6.568], [9.408, 0.361, 4.637], [6.999, 9.134, 1.151], [2.901, 7.822, 6.653], [8.399, 5.465, 10.724], [10.286, 5.059, 4.538], [5.937, 2.846, 1.897], [9.592, 2.697, 3.457], [6.767, 10.445, 8.211], [2.449, 6.07, 1.12], [10.572, 5.863, 10.541], [3.234, 5.116, 7.019]], "Si": [[6.318, 3.668, 8.804], [6.603, 5.274, 5.641], [3.611, 10.281, 9.829], [9.068, 2.039, 8.463], [2.475, 1.893, 0.408], [6.007, 6.646, 8.123], [6.039, 1.437, 2.672], [1.344, 7.227, 1.416], [3.16, 6.593, 7.684], [8.593, 1.589, 4.012], [10.206, 4.16, 3.207], [1.393, 8.074, 9.342], [3.451, 9.233, 6.058], [3.59, 5.455, 2.099], [10.242, 0.393, 6.02], [9.598, 6.077, 1.01], [3.477, 8.135, 3.137], [9.314, 6.123, 5.268], [6.093, 2.282, 5.462], [3.277, 3.597, 7.648], [5.4, 10.85, 7.504], [10.153, 8.457, 7.051], [5.47, 9.647, 1.221], [5.134, 3.528, 0.673], [7.678, 9.169, 8.55], [1.974, 1.142, 6.768]]}}, "structure_relaxed_by_dft": {"cubic_cell_side_angstrom": 10.874, "positions_angstrom": {"B": [[7.312, 6.561, 3.508], [9.263, 10.803, 10.182], [7.59, 7.943, 1.497], [1.005, 2.506, 8.976], [2.014, 3.322, 2.512], [9.383, 5.614, 9.699]], "Li": [[9.988, 8.843, 0.187], [7.904, 3.903, 0.739], [0.935, 0.293, 9.985], [0.418, 5.023, 8.695]], "O": [[9.474, 5.638, 8.416], [3.166, 4.033, 2.744], [8.733, 1.139, 9.762], [2.107, 2.05, 1.985], [3.511, 8.997, 4.481], [10.245, 7.135, 6.113], [1.192, 2.294, 10.412], [3.819, 2.768, 0.153], [5.355, 1.694, 4.12], [9.324, 1.011, 7.205], [6.81, 7.84, 8.833], [10.467, 2.869, 8.679], [4.588, 8.735, 2.161], [6.907, 7.106, 2.338], [2.525, 9.242, 9.196], [10.746, 9.757, 6.286], [8.823, 7.595, 1.049], [4.468, 6.868, 8.576], [7.64, 2.876, 8.24], [8.176, 5.222, 6.012], [2.603, 10.566, 6.421], [5.815, 3.844, 5.848], [3.843, 6.552, 3.272], [7.674, 2.244, 5.165], [9.22, 4.793, 2.058], [2.007, 8.262, 2.468], [1.918, 6.646, 8.758], [6.295, 3.422, 10.413], [7.608, 1.072, 2.828], [5.961, 6.51, 6.49], [4.933, 9.558, 6.634], [1.031, 8.078, 0.042], [0.08, 8.421, 8.464], [10.365, 10.638, 0.005], [4.82, 9.57, 10.603], [6.561, 5.226, 8.593], [4.753, 3.365, 8.336], [4.263, 0.293, 8.637], [1.399, 1.207, 8.303], [5.65, 1.301, 6.65], [8.594, 8.782, 7.286], [2.774, 0.339, 10.869], [4.838, 5.069, 1.105], [5.365, 0.299, 1.761], [1.918, 3.597, 8.562], [8.479, 6.964, 4.123], [8.598, 9.598, 9.804], [10.851, 6.651, 2.0], [0.833, 3.939, 2.679], [0.688, 1.322, 5.787], [6.486, 5.615, 4.058], [3.02, 2.387, 6.569], [9.396, 0.35, 4.636], [6.996, 9.128, 1.137], [2.891, 7.825, 6.663], [8.393, 5.454, 10.705], [10.294, 5.055, 4.532], [5.939, 2.858, 1.898], [9.601, 2.693, 3.467], [6.767, 10.443, 8.222], [2.449, 6.068, 1.114], [10.575, 5.82, 10.536], [3.233, 5.119, 7.008]], "Si": [[6.316, 3.665, 8.797], [6.598, 5.266, 5.641], [3.608, 10.284, 9.825], [9.065, 2.043, 8.454], [2.477, 1.894, 0.418], [6.007, 6.645, 8.127], [6.038, 1.442, 2.665], [1.34, 7.222, 1.413], [3.154, 6.59, 7.684], [8.593, 1.586, 4.007], [10.214, 4.152, 3.199], [1.386, 8.073, 9.337], [3.446, 9.233, 6.061], [3.599, 5.461, 2.095], [10.241, 0.395, 6.012], [9.594, 6.061, 1.002], [3.477, 8.141, 3.135], [9.316, 6.113, 5.265], [6.088, 2.279, 5.459], [3.275, 3.602, 7.645], [5.4, 10.849, 7.509], [10.149, 8.456, 7.041], [5.467, 9.649, 1.211], [5.135, 3.535, 0.67], [7.681, 9.166, 8.557], [1.971, 1.143, 6.768]]}}, "run_times": ["melt and quench on the learned potential PET-MAD-S 1.6 (with VASP's single points, to correct its pressure), 6 runs (99 to 103 atoms): 2,869 to 4,139 s each on 4 vCPUs (Intel Xeon).", "r²SCAN+rVV10 relaxation in VASP, 6 runs (99 to 103 atoms): 349 to 1,216 s each on 16 vCPUs (AMD EPYC).", "r²SCAN response to a field in VASP, 4 runs (99 to 103 atoms): 1,344 to 2,287 s each on 16 vCPUs (AMD EPYC).", "r²SCAN response to a field in VASP (again, by damped steps, as the Born charges had missed their sum rule), 3 runs (99 to 103 atoms): 1,664 to 2,159 s each on 16 vCPUs (AMD EPYC).", "r²SCAN+rVV10 force constants in VASP, 4 runs (99 to 103 atoms): 371 to 907 s each on 16 vCPUs (AMD EPYC, Intel Xeon).", "r²SCAN+rVV10 elastic constants in VASP, 6 runs (99 to 103 atoms): 928 to 1,420 s each on 16 vCPUs (AMD EPYC, Intel Xeon).", "HSE06 levels in VASP, 4 runs (99 to 103 atoms): 127 to 181 s each on 16 vCPUs (AMD EPYC).", "r²SCAN optical spectrum in VASP, 4 runs (99 to 103 atoms): 285 to 913 s each on 16 vCPUs (AMD EPYC, Intel Xeon)."]}